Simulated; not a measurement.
{"material": "amorphous Sc₀.₅Si₀.₅O₁.₂₇N₀.₃₂ on GaN", "family": "amorphous insulators on GaN and silicon carbide", "design": {"channel": "GaN", "host": "Sc", "guest": "Si", "share": 0.5, "nitrogen": 0.2}, "what": "one cell of amorphous Sc₀.₅Si₀.₅O₁.₂₇N₀.₃₂", "formula": "Sc22N14O56Si22", "method": "Quenched from the melt with the learned potential PET-MAD, which also gave the vibrations, and relaxed with its cell in r²SCAN (our DFT code). The gap with vibrations is from one snapshot, so its difference from the gap at rest is noisy. A gap is at Γ. It passes over one filled level for every 20 anions, and up to as many empty ones that are spread over fewer than ten atoms. The optical permittivity is from r²SCAN in VASP.", "check_against_measurements": {"summary": "Barriers for holes were compared with 18 photoemission values from three groups, mostly of simple oxides on GaN. A change of insulator within one group's values was 0.63 eV off, against 1.03 eV for predicting no change, but among the metal oxides alone it was hardly better than predicting no change. Barriers for electrons failed the same check (1.6 eV off, no better than no change), and oxynitrides, the interface's own dipole and the other properties are unchecked.", "properties": {"barrier for holes": {"bar": "missed, with an error in a change of 0.63 eV, where 0.5 was allowed and predicting no change gives 1.03", "least_change_taken_as_resolved": "0.65 eV"}}, "failed": {"barrier for electrons": "an error in a change of 1.63 eV, against a bar of 0.50 and 1.60 for predicting no change"}}, "known_limit": "Against 12 measured cases on GaN and SiC, ten of this method's conduction edges were within about 0.8 eV, as often high as low. MgO's was about 3 eV too low, and that of an oxide of Al and Ti 1.5 eV too high. So a change in the barrier for electrons between insulators was no better than predicting none.", "caveats": ["By our own rule, a cell is partly crystallised if its cations' strongest Bragg peak is over half a perfect crystal's. Glassy ones have 0.15 to 0.4 of it, and some lie between.", "The hybrid's gaps of these glasses can miss those of real films by about 2 eV either way. Silica's is 9.9 eV against a measured 8.9 (Afanas'ev and Stesmans, 2000), and MgO's barriers on GaN are 2.3 eV for holes and 0.1 for electrons, against a measured 1.2 and 2.8 (Supardan and colleagues, 2019)."], "quench_ps": 14.1, "partly_crystallised": false, "density_g_cm3": 2.835, "optical_permittivity_zz": 3.079, "gap_ev": {"r2scan": 3.868, "hse06": 5.012, "dielectric_dependent_pbe0": 6.341, "dielectric_dependent_pbe0_with_vibrations": 6.409}, "cations": {"Sc": {"anions_around": 5.773, "median_bond_angstrom": 2.127}, "Si": {"anions_around": 4.0, "median_bond_angstrom": 1.66}}, "largest_force_left_ev_angstrom": 0.026, "structure_from_learned_potential": {"lattice_angstrom": [[11.729, 0.0, 0.0], [0.0, 11.729, 0.0], [0.0, 0.0, 11.729]], "sites_fractional": [["Sc", 0.6734, 0.4015, 0.2739], ["O", 0.6214, 0.5006, 0.4303], ["O", 0.6283, 0.6672, 0.5629], ["O", 0.5369, 0.5114, 0.7729], ["O", 0.5114, 0.3194, 0.3328], ["O", 0.9467, 0.2562, 0.3598], ["Sc", 0.5568, 0.4547, 0.5863], ["Sc", 0.7109, 0.1603, 0.1956], ["O", 0.9322, 0.6428, 0.9601], ["Si", 0.3633, 0.1355, 0.3794], ["N", 0.9471, 0.5615, 0.7285], ["O", 0.9432, 0.4193, 0.5648], ["Si", 0.6787, 0.5164, 0.7908], ["Si", 0.8192, 0.0959, 0.8571], ["O", 0.2183, 0.8763, 0.5981], ["O", 0.6025, 0.2981, 0.5415], ["O", 0.5446, 0.6229, 0.9877], ["Si", 0.1925, 0.7899, 0.8768], ["O", 0.5094, 0.9388, 0.9995], ["O", 0.2682, 0.8917, 0.1585], ["Si", 0.4553, 0.3985, 0.8204], ["Sc", 0.2696, 0.373, 0.6095], ["N", 0.0566, 0.0892, 0.6336], ["O", 0.815, 0.4897, 0.3131], ["Sc", 0.4419, 0.5325, 0.0957], ["Sc", 0.3845, 0.0179, 0.0941], ["O", 0.036, 0.2932, 0.761], ["N", 0.87, 0.0785, 0.2167], ["O", 0.1907, 0.7006, 0.4541], ["O", 0.3719, 0.3441, 0.1572], ["O", 0.9741, 0.6227, 0.5099], ["O", 0.1238, 0.2891, 0.5435], ["O", 0.5883, 0.4665, 0.1459], ["O", 0.7185, 0.4685, 0.9148], ["Si", 0.4262, 0.2664, 0.052], ["Si", 0.612, 0.7917, 0.628], ["O", 0.2419, 0.2069, 0.6926], ["O", 0.1135, 0.4578, 0.3415], ["O", 0.3602, 0.6729, 0.6143], ["Sc", 0.8368, 0.3325, 0.4596], ["Sc", 0.3749, 0.8268, 0.6756], ["O", 0.4818, 0.6792, 0.3929], ["Si", 0.13, 0.8167, 0.5061], ["O", 0.7815, 0.2287, 0.8369], ["N", 0.7415, 0.8451, 0.647], ["N", 0.6355, 0.0627, 0.6369], ["Si", 0.649, 0.9402, 0.9738], ["Sc", 0.6667, 0.2292, 0.6905], ["O", 0.0123, 0.8214, 0.5833], ["O", 0.8946, 0.0709, 0.9718], ["Sc", 0.1944, 0.9853, 0.2988], ["Sc", 0.9746, 0.7255, 0.1122], ["Si", 0.9807, 0.6565, 0.8313], ["Si", 0.7259, 0.9735, 0.7091], ["O", 0.1066, 0.8871, 0.3914], ["Sc", 0.889, 0.3629, 0.723], ["N", 0.8377, 0.2325, 0.6036], ["O", 0.7268, 0.643, 0.7911], ["Si", 0.9125, 0.1097, 0.5935], ["Sc", 0.1196, 0.2979, 0.3744], ["Sc", 0.6445, 0.3577, 0.0221], ["O", 0.5156, 0.2987, 0.7478], ["Sc", 0.0728, 0.6144, 0.356], ["O", 0.7916, 0.6433, 0.1358], ["O", 0.551, 0.2101, 0.0886], ["O", 0.7511, 0.3095, 0.1388], ["O", 0.1432, 0.9089, 0.8296], ["N", 0.701, 0.0057, 0.8557], ["O", 0.0842, 0.112, 0.3028], ["N", 0.8627, 0.0341, 0.7207], ["N", 0.706, 0.234, 0.3536], ["O", 0.3658, 0.4995, 0.301], ["N", 0.4592, 0.3798, 0.9631], ["O", 0.7185, 0.9969, 0.0835], ["O", 0.345, 0.1601, 0.0205], ["O", 0.3464, 0.6829, 0.0954], ["Si", 0.3804, 0.3636, 0.2977], ["N", 0.3261, 0.7615, 0.8367], ["Si", 0.946, 0.1171, 0.3325], ["Si", 0.2353, 0.7576, 0.1243], ["Si", 0.5183, 0.0199, 0.5676], ["O", 0.272, 0.0524, 0.444], ["O", 0.3989, 0.4551, 0.5348], ["Si", 0.0223, 0.5287, 0.6039], ["Si", 0.1043, 0.2226, 0.6672], ["O", 0.9335, 0.781, 0.7851], ["O", 0.7174, 0.429, 0.6898], ["O", 0.3316, 0.4381, 0.7702], ["O", 0.1536, 0.7777, 0.0107], ["O", 0.7116, 0.6891, 0.3468], ["O", 0.9074, 0.0617, 0.4588], ["O", 0.1371, 0.6997, 0.2032], ["Sc", 0.7287, 0.6465, 0.9776], ["Sc", 0.0166, 0.9248, 0.7231], ["O", 0.535, 0.79, 0.7446], ["N", 0.1652, 0.5145, 0.6182], ["Si", 0.8655, 0.0031, 0.0954], ["N", 0.3021, 0.2676, 0.3718], ["Sc", 0.2662, 0.5963, 0.7341], ["O", 0.9253, 0.8809, 0.0949], ["Sc", 0.2412, 0.051, 0.6103], ["Sc", 0.8702, 0.7156, 0.6345], ["Si", 0.5815, 0.231, 0.4224], ["Sc", 0.343, 0.6019, 0.4531], ["N", 0.4931, 0.1149, 0.4501], ["O", 0.5299, 0.8768, 0.5453], ["O", 0.4029, 0.0105, 0.6478], ["O", 0.1232, 0.6733, 0.8261], ["Sc", 0.4888, 0.7613, 0.9166], ["O", 0.6694, 0.8051, 0.9626], ["O", 0.3652, 0.0717, 0.254], ["Si", 0.6073, 0.6392, 0.4232], ["Si", 0.8097, 0.622, 0.2721], ["O", 0.9335, 0.683, 0.2809]]}, "structure_after_r2scan": {"lattice_angstrom": [[11.902, 0.18, 0.421], [0.18, 11.761, 0.085], [0.421, 0.085, 11.31]], "sites_fractional": [["Sc", 0.685, 0.4089, 0.2498], ["O", 0.6075, 0.5107, 0.4111], ["O", 0.6182, 0.6716, 0.557], ["O", 0.5311, 0.5166, 0.7695], ["O", 0.5152, 0.3209, 0.3272], ["O", 0.9469, 0.2648, 0.3567], ["Sc", 0.5498, 0.4582, 0.5771], ["Sc", 0.716, 0.1584, 0.1909], ["O", 0.9412, 0.6394, 0.9783], ["Si", 0.3629, 0.1439, 0.3984], ["N", 0.9507, 0.5661, 0.7391], ["O", 0.9419, 0.4257, 0.569], ["Si", 0.6711, 0.5234, 0.7763], ["Si", 0.7991, 0.088, 0.8617], ["O", 0.2335, 0.8686, 0.5867], ["O", 0.6134, 0.305, 0.5327], ["O", 0.548, 0.6201, 0.9835], ["Si", 0.1928, 0.8014, 0.8668], ["O", 0.5206, 0.9148, 0.0185], ["O", 0.2789, 0.9022, 0.1617], ["Si", 0.4489, 0.4032, 0.8152], ["Sc", 0.266, 0.3656, 0.5972], ["N", 0.048, 0.0911, 0.6436], ["O", 0.8197, 0.4796, 0.3415], ["Sc", 0.4439, 0.5221, 0.0941], ["Sc", 0.4037, 0.0221, 0.1043], ["O", 0.0153, 0.2931, 0.7712], ["N", 0.8783, 0.0837, 0.2131], ["O", 0.1925, 0.697, 0.4485], ["O", 0.3668, 0.3308, 0.1638], ["O", 0.9754, 0.6279, 0.5115], ["O", 0.1149, 0.2916, 0.5464], ["O", 0.5813, 0.4446, 0.1272], ["O", 0.72, 0.4596, 0.893], ["Si", 0.4269, 0.2599, 0.0511], ["Si", 0.6161, 0.7935, 0.6265], ["O", 0.227, 0.2065, 0.6999], ["O", 0.1197, 0.4607, 0.3353], ["O", 0.3657, 0.665, 0.6058], ["Sc", 0.8294, 0.3436, 0.4627], ["Sc", 0.3838, 0.82, 0.662], ["O", 0.4844, 0.6956, 0.3773], ["Si", 0.139, 0.816, 0.5068], ["O", 0.7427, 0.2172, 0.856], ["N", 0.7425, 0.8458, 0.6396], ["N", 0.6279, 0.063, 0.6466], ["Si", 0.66, 0.9171, 0.9948], ["Sc", 0.6628, 0.2291, 0.686], ["O", 0.0231, 0.8214, 0.5966], ["O", 0.8879, 0.0667, 0.9635], ["Sc", 0.2043, 0.0003, 0.311], ["Sc", 0.0033, 0.7342, 0.1049], ["Si", 0.9814, 0.6606, 0.8407], ["Si", 0.7189, 0.9695, 0.7115], ["O", 0.1136, 0.8912, 0.3917], ["Sc", 0.8781, 0.3746, 0.7312], ["N", 0.835, 0.24, 0.6138], ["O", 0.7232, 0.6461, 0.7792], ["Si", 0.9107, 0.1165, 0.5972], ["Sc", 0.1175, 0.3011, 0.3719], ["Sc", 0.6473, 0.3325, 0.9963], ["O", 0.5097, 0.3077, 0.7315], ["Sc", 0.0751, 0.6159, 0.352], ["O", 0.7575, 0.5712, 0.1538], ["O", 0.5491, 0.1972, 0.0835], ["O", 0.7534, 0.3027, 0.1153], ["O", 0.1462, 0.9202, 0.8105], ["N", 0.6982, 0.9856, 0.8667], ["O", 0.0889, 0.1211, 0.2978], ["N", 0.8476, 0.0365, 0.7185], ["N", 0.7119, 0.2376, 0.3438], ["O", 0.375, 0.5022, 0.2858], ["N", 0.4574, 0.3745, 0.9595], ["O", 0.724, 0.9884, 0.0981], ["O", 0.3524, 0.1539, 0.018], ["O", 0.3545, 0.6981, 0.0771], ["Si", 0.3855, 0.3648, 0.302], ["N", 0.3244, 0.7615, 0.8291], ["Si", 0.9494, 0.1269, 0.3276], ["Si", 0.2452, 0.7741, 0.1211], ["Si", 0.5164, 0.0245, 0.5758], ["O", 0.2672, 0.0653, 0.4663], ["O", 0.3969, 0.4542, 0.5247], ["Si", 0.0227, 0.529, 0.6054], ["Si", 0.0928, 0.2239, 0.6739], ["O", 0.9228, 0.7833, 0.8015], ["O", 0.7135, 0.4409, 0.6666], ["O", 0.3267, 0.4413, 0.7708], ["O", 0.1601, 0.8008, 0.0107], ["O", 0.7222, 0.6921, 0.3457], ["O", 0.9113, 0.0694, 0.4598], ["O", 0.1498, 0.7084, 0.2034], ["Sc", 0.721, 0.625, 0.9899], ["Sc", 0.9998, 0.9277, 0.7336], ["O", 0.5349, 0.7918, 0.7489], ["N", 0.1635, 0.5112, 0.6148], ["Si", 0.8693, 0.0007, 0.0964], ["N", 0.3048, 0.2794, 0.3938], ["Sc", 0.2598, 0.5946, 0.7265], ["O", 0.9341, 0.8813, 0.092], ["Sc", 0.2327, 0.0394, 0.6446], ["Sc", 0.8689, 0.7156, 0.6459], ["Si", 0.5849, 0.2351, 0.4169], ["Sc", 0.3493, 0.6063, 0.4407], ["N", 0.494, 0.1238, 0.459], ["O", 0.5376, 0.8837, 0.5439], ["O", 0.398, 0.0079, 0.6577], ["O", 0.1201, 0.6878, 0.8263], ["Sc", 0.4722, 0.7571, 0.9258], ["O", 0.7013, 0.7876, 0.9999], ["O", 0.3692, 0.0812, 0.2675], ["Si", 0.6047, 0.6492, 0.4127], ["Si", 0.8121, 0.6029, 0.2754], ["O", 0.9343, 0.6597, 0.2543]]}, "run_times": ["r²SCAN and HSE06 on the channel's crystal in our DFT code (4 atoms): 11 s on 16 vCPUs (Intel Xeon).", "melt, quench and vibrations of the glass with PET-MAD, 6 runs (114 atoms): 1,713 to 3,330 s each on 4 vCPUs (AMD EPYC, Intel Xeon).", "r²SCAN relaxation of the glass in our DFT code, 6 runs (114 atoms): 130 to 407 s each on 16 vCPUs (AMD EPYC).", "levels of the glass in our DFT code, once with HSE06 and twice with dielectric-dependent PBE0, 6 runs (114 atoms): 219 to 658 s each on 16 vCPUs (AMD EPYC, Intel Xeon).", "melt and quench of the insulator on the channel with PET-MAD, 10 runs (295 atoms): 896 to 2,031 s each on 16 vCPUs (AMD EPYC, Intel Xeon).", "r²SCAN relaxation of the stack in our DFT code, 10 runs (385 atoms): 502 to 906 s each on 16 vCPUs (Intel Xeon)."]}